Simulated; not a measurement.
{"formula": "Hf2Ga2Al3", "space_group": "C2/m", "property": "electric field gradients and quadrupole couplings", "method": {"name": "r²SCAN", "program": "dft", "known_error": "In our tests on 74 crystals, 83 quadrupole couplings of various elements lay typically 10% from the measured ones, and within 25% four times in five, though small ones can be far off."}, "notes": ["The gradients are for atoms at rest. Vzz is the tensor's principal value of largest size. A coupling is the size of eQVzz/h, for the isotope's tabulated quadrupole moment Q (Stone, IAEA, INDC(NDS)-0833, 2021). A site's number counts its element's sites in the structure's order.", "Spin–orbit coupling is left out, which can move the gradients at and beside Hf. In our tests it moved some heavy elements' by next to nothing, and Bi's in Bi₂Se₃ by over half."], "caution": "Some of these results are doubtful; see the notes after them.", "structure": {"cell": {"a": 9.697, "b": 3.945, "c": 6.309, "beta": 98.05}, "sites": [["Hf", "4i", 0.3904, 0, 0.6927], ["Ga", "4i", 0.1047, 0, 0.6287], ["Al", "2a", 0, 0, 0], ["Al", "4i", 0.3019, 0, 0.1359]], "relaxed_in": "r²SCAN", "starting_structure": "a calculated one from the Alexandria database"}, "values": {"sites": {"Hf": {"Vzz_1e21_V_per_m2": -15.2, "asymmetry": 0.39, "isotope": "177Hf", "quadrupole_coupling_size_MHz": 1236, "highest_NQR_line_MHz": 261}, "Ga": {"Vzz_1e21_V_per_m2": 2.57, "asymmetry": 0.6, "isotope": "69Ga", "quadrupole_coupling_size_MHz": 10.6, "highest_NQR_line_MHz": 5.63}, "Al1": {"Vzz_1e21_V_per_m2": 2.96, "asymmetry": 0.48, "Vzz_axis": "at 47° to its shortest bond (to Ga)", "isotope": "27Al", "quadrupole_coupling_size_MHz": 10.5, "highest_NQR_line_MHz": 3.03}, "Al2": {"Vzz_1e21_V_per_m2": -0.93, "asymmetry": 0.83, "Vzz_axis": "at 84° to its shortest bond (to Ga)", "isotope": "27Al", "quadrupole_coupling_size_MHz": 3.31, "highest_NQR_line_MHz": 0.9}}}, "ground_state": {"method": "r²SCAN", "program": "dft", "energy_above_hull_meV_per_atom": 42, "magnetic_order": "none"}, "notes_on_the_results": {"notes": ["By Löwdin's projections, Al1's p orbital along the axis of Vzz holds 0.56 electrons, and the two across it 0.76 each on average; Al2's p orbital along the axis of Vzz holds 0.80 electrons, and the two across it 0.68 each on average. These counts move charge from anions to cations, so they compare only between sites with like neighbours, and to about 0.03 electron. In our tests an imbalance of under 0.2 electron followed the gradient poorly.", "At Hf and Ga, a coarser mesh of k-points may change the gradient by up to a quarter, or by 0.04 × 10²¹ V/m² where it is small.", "Where the asymmetry is near 1, Vzz's sign and axis say little."]}, "run_times": {"this_property": ["r²SCAN single point with electric field gradients, 2 runs (7 atoms): 11 s (1,600 k-points) and 30 s (3,750 k-points) on 16 vCPUs (AMD EPYC).", "r²SCAN single point (7 atoms, 784 k-points): 8 s on 16 vCPUs (AMD EPYC).", "Together these used 13 vCPU-minutes."]}}